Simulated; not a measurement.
{"formula": "BaV2F7", "space_group": "P2_1/c", "property": "magnetic ground state among collinear orders", "method": {"name": "r²SCAN+U (U = 1 eV on V)", "program": "dft", "known_error": "On oxides and halides with a U in our tests, it told rightly whether a magnet has a net moment or is an antiferromagnet in 158 of 184, missed measured ordered moments by 0.3 μB on average, and gave an order to 10 of 11 that really have none. Its competing phases and elements may have used any of our builds. Put on one zero, their energies agreed within 0.13 meV per atom in nine of ten, but about one magnetic run in fifty ended in another state."}, "notes": ["The moments are spins alone, and a site's is that within a sphere whose radius is about 0.4 of its atom's shortest bond.", "A label such as V1 counts that element's sites, in the structure's order.", "In our tests on five chlorides and bromides, the gap in r²SCAN with a U was up to 1.5 eV too narrow. We have tested no fluoride, whose gap may be several eV too narrow."], "caution": "Some of these results are doubtful; see the notes after them.", "structure": {"cell": {"a": 5.52, "b": 10.979, "c": 9.029, "beta": 94.79}, "sites": [["Ba", "4e", 0.2279, 0.1657, 0.0355], ["V", "4e", 0.1747, 0.5652, 0.1202], ["V", "4e", 0.3143, 0.619, 0.7396], ["F", "4e", 0.0098, 0.5138, 0.7176], ["F", "4e", 0.1153, 0.7342, 0.211], ["F", "4e", 0.1443, 0.0958, 0.5057], ["F", "4e", 0.296, 0.5944, 0.526], ["F", "4e", 0.3409, 0.6447, 0.9525], ["F", "4e", 0.3866, 0.2137, 0.7738], ["F", "4e", 0.4988, 0.5313, 0.2409]], "relaxed_in": "r²SCAN+U (U = 1 eV on V)", "starting_structure": "a guess, made by putting other elements into another crystal's structure, and relaxing or resizing it with learned potentials"}, "values": {"magnetic_order": "ferromagnetic", "kind_of_order_is_decided_in_this_method": false, "net_moment_μB_per_formula_unit": 5.0, "magnetisation_T": 0.43, "site_moments_μB": {"V1": 2.13, "V2": 1.68}, "list_of_orders": [{"order": "parallel spins", "energy_meV_per_magnetic_atom": 0}, {"order": "spins opposed in all of the V1–V1 pairs at 3.13 Å, none of the V1–V2 pairs at 3.61 Å, none at 3.63 Å and half at 3.69 Å", "energy_meV_per_magnetic_atom": 0.1}, {"order": "spins opposed in all of the V1–V1 pairs at 3.13 Å, all of the V1–V2 pairs at 3.61 Å, none at 3.63 Å and half at 3.69 Å", "energy_meV_per_magnetic_atom": 8.1}]}, "ground_state": {"method": "r²SCAN+U", "program": "dft", "energy_above_hull_meV_per_atom": 0}, "notes_on_the_results": {"notes": ["By their coarse meshes of k-points, the list's energies can be several meV off.", "The magnetic order is undecided, since the lowest states are too close to rank with confidence. One of them has opposed spins and no net moment, and the values are for another.", "This is the lowest state found from 19 collinear starts. The list's distances and energies, per V, are from rougher runs with fewer k-points, on the structure relaxed from parallel spins. With the full k-points, and relaxed only where that promised a gain, the best other state lies 0.1 meV per V higher. The gap depends on the order: in r²SCAN+U and on the same k-points, another state, with opposed spins and no net moment, has a gap that is 0.09 eV wider. The list leaves out further states, from +8.3 up.", "The electrons with a U may settle in several states, and this is the lowest that a search found in this cell."]}}